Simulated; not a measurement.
{"formula": "Bi2WO6", "space_group": "Pca2_1", "property": "the gap in a hybrid made for molecules, with unscreened exchange at long range", "method": {"name": "a long-range corrected hybrid, starting from the crystal as relaxed in r²SCAN", "program": "dft", "settings": {"hybrid": "LC-wPBE"}, "run_in": "LC-ωPBE", "as_run": ["The DFT code calculated the crystal as relaxed in r²SCAN, with no atom moved, in LC-ωPBE, which has no exact exchange at short range and 100% at long range, on PBE."], "in_general": "CAM-B3LYP (Yanai et al., 2004) and LC-ωPBE (Vydrov and Scuseria, 2006) lack a crystal's screening. Spin–orbit coupling and zero-point motion are left out. Allowing for those, in our tests CAM-B3LYP's gaps were 1 to 3 eV too wide in semiconductors and main-group oxides, and LC-ωPBE's 4 to 5, reaching 5 and 7 with partly filled d shells. CAM-B3LYP was within about 1 eV in alkali halides and alkaline-earth fluorides. The DFT code gives the levels and the moments. Our own scripts find the band edges, taking levels between the k-mesh's points from a like hybrid of shorter range.", "caveats": ["Spin–orbit coupling, which is left out, may narrow this gap. In our tests on 266 insulators with bismuth, pooled over methods from PBE and r²SCAN to hybrids and G₀W₀, it took 0.45 eV off the gap in the median, and up to 1.7."]}, "notes": ["The DFT code calculated the crystal as relaxed in r²SCAN, with no atom moved, in LC-ωPBE, which has no exact exchange at short range and 100% at long range, on PBE."], "values": {"band_gap_by_LC-ωPBE_in_eV": 8.43}, "structure": {"cell": {"a": 5.48, "b": 16.569, "c": 5.5}, "sites": [["Bi", "4a", 0.0228, 0.0768, 0], ["Bi", "4a", 0.0242, 0.5768, 0.4917], ["W", "4a", -0.0042, 0.7503, 0.0297], ["O", "4a", 0.0701, 0.1422, 0.6092], ["O", "4a", 0.0755, 0.643, 0.0977], ["O", "4a", 0.2149, 0.7694, 0.7952], ["O", "4a", 0.2283, 0.2688, 0.8498], ["O", "4a", 0.2356, 1.0003, 0.2863], ["O", "4a", 0.2352, 0.5005, 0.7766]], "relaxed_in": "r²SCAN", "starting_structure": "a measured one from the Crystallography Open Database"}, "notes_on_the_results": {"notes": ["Band gap (LC-ωPBE): 8.43 eV, indirect, from a point near k = (0.33, 0, 0.33) to Γ. The least direct gap is 8.47 eV, at Γ. Spin–orbit coupling, which is left out, may narrow this gap. In our tests on 266 insulators with bismuth, pooled over methods from PBE and r²SCAN to hybrids and G₀W₀, it took 0.45 eV off the gap in the median, and up to 1.7. r²SCAN's own gap is 2.57 eV, and direct. Here k is in the reciprocal axes of the conventional cell."]}, "run_times": {"this_calculation": ["LC-ωPBE single point (36 atoms, 18 k-points): 4.1 min on 16 vCPUs (AMD EPYC).", "The DFT code, double-range-separated hybrid single point with band energies (36 atoms, 18 k-points, bands at 7 k-points): 8.5 min on 16 vCPUs (AMD EPYC).", "Together these used 3.4 vCPU-hours."]}}